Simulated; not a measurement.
{"fragment": "SiH2Cl", "formula": "SiH2Cl", "face": "Ru(0001)", "about": "Part of a network of reactions for the thermal atomic layer deposition of Ru on itself. The slab was cut from the crystal at rev-vdW-DF2's lattice (a = 2.711, c = 4.276 Å), and is 6.4 Å thick, with its lowest 50% of atoms held. In rev-vdW-DF2's tests of this slab with Cl, CO and an adatom, a finer k-mesh than the energies' moved an energy of adsorption by up to 0.01 eV (0.5%), a wider cell (where the site was the same) by 0.01 eV (0.6%), and more held layers by 0.07 eV (3.3%), where the percentages are of those energies' mean size.", "method": "Plane-wave PAW DFT. rev-vdW-DF2 made the structures and vibrations, from starts that learned potentials proposed, and r²SCAN+rVV10, optB88-vdW and RPBE are single points on those structures. optB88-vdW is close kin to rev-vdW-DF2, so their agreement shows little, and RPBE has no dispersion, so it binds large fragments too weakly. A star marks what is adsorbed. Each fragment is alone in its cell on a clean face, where a film that grows is crowded and rough. Energies are electronic, with no zero-point energy unless they say so. The slab is Ru64, with its lowest 32 atoms held, in a cell of 1.02 nm² by 22.5 Å, with a dipole correction. Its k-mesh is 2×2 shifted for structures and 3×3 shifted for energies, which are extrapolated from a Gaussian smearing of 0.2 eV. Each energy had a search for lower electronic states. rev-vdW-DF2's also tested for a magnet, and the other methods have spin only where it found one. Free molecules and solids were relaxed in rev-vdW-DF2 too, in cells and meshes of their own, and each method has one cutoff for them and the slab. Atoms count as bonded within 1.22 times the sum of their covalent radii plus 0.1 Å, and hollows of different stacking aren't told apart. Wavenumbers are with the slab held still, so by the reduced mass the stretch of a bond to one of its atoms is too low, by up to about half where that atom is much the lighter.", "search": "The learned potential PET-MAD relaxed 40 starts, which were made by docking it at random sites. It then tried 16 changes to the lowest. Another learned potential relaxed 96 more starts. DFT relaxed 3 of the proposed structures.", "known_errors": ["Against 9 binding energies of H, O and small molecules on Ru, Rh and Ir, derived from measurements, the mean absolute error was 0.33 eV (29% of the mean size) in rev-vdW-DF2, 0.49 (43%) in r²SCAN+rVV10, 0.33 (29%) in optB88-vdW and 0.29 (25%) in RPBE. In rev-vdW-DF2, all of them were too strong. RPBE's error is mostly that of NH₃ and two alkanes, which it binds too weakly or not at all. In rev-vdW-DF2, 7 differences between them of over 0.2 eV (0.61 on average) were 25% off, and 100% had the right sign. So rev-vdW-DF2 missed our pass mark (0.2 eV and 25%, with differences under 50% off and 85% right in sign). Trends between faces are barely tested. No measured case had a halogen, a precursor or a large ligand, or was on Mo or a compound.", "A random 75 early fragments were searched again, about three times as hard and from another seed. In rev-vdW-DF2 that found a state over 0.1 eV lower (3% of a mean formation energy) in 6 of them, by at most 0.8 eV. The larger ones among them had had about 50 to 65 starts on PET-MAD, where later ones have 112."], "first_starts_that_became_something_else_on_PET-MAD": {"SiCl* + 2 H*": 21, "SiH2* + Cl*": 10, "Cl* + 2 H* + Si*": 1, "SiH* + Cl* + H*": 1}, "formation_energy_eV": {"reaction": "SiH4(g) + HCl(g) → SiH2Cl* + 1.5 H2(g)", "rev-vdW-DF2": -3.32, "r²SCAN+rVV10": -3.72, "optB88-vdW": -3.14, "RPBE": -2.55, "range": "1.17 eV, 37% of their mean size (0.58 eV without RPBE)", "signs": "agree"}, "in_rev-vdW-DF2": {"bonded": "Si to 3 Ru; H to 1 Ru (×2)", "bonds_to_the_slab_Å": {"Si1–Ru(s)": [2.33, 2.4, 2.4], "H2–Ru(s)": [1.69], "H3–Ru(s)": [1.69]}, "own_bonds_Å": {"Si1–H2": 1.86, "Si1–H3": 1.86, "Si1–Cl4": 2.06}, "bader_charge_e": 0.14, "bader_charges_e": {"Si1": 1.44, "H2": -0.29, "H3": -0.29, "Cl4": -0.72}, "work_function_eV": {"clean": 5.3, "with_it": 5.26}, "d_band_centre_of_the_bonded_atoms_when_clean_eV": -1.46, "largest_move_of_a_slab_atom_Å": 0.1, "wavenumbers_cm-1": "60 63 191 228 244 368 370 569 601 609 1723 1731", "poses_and_their_eV_above_it_on_the_structures_mesh": [["Si to 3 Ru; H to 1 Ru (×2)", 0.0], ["Si to 3 Ru; H to 1 Ru; Cl to 1 Ru", 0.18]], "structure_Å": "Si1 0.00 0.00 1.80; H2 0.26 -1.84 1.75; H3 1.72 0.69 1.75; Cl4 -0.04 0.03 3.85; Ru(s) 0.09 -1.66 0.08; Ru(s) -1.31 0.76 0.02; Ru(s) 1.49 0.75 0.08"}, "doubts": ["Some of these results are doubtful; see the notes after them."], "notes_on_the_results": {"doubts": ["In DFT 1 of its 3 starts didn't stay whole, and the lowest of those became SiCl* + 2 H*, so this minimum may be a high and short-lived one, whose energy is no guide to how strongly the face binds it."]}, "run_times": ["a search for a fragment's poses with the learned potential PET-MAD (68 atoms): 245 s on 16 vCPUs (Intel Xeon).", "relaxations with a learned potential, and not DFT (68 atoms): 10 s on one shared H100.", "rev-vdW-DF2 relaxation of a slab, 4 runs (64 to 68 atoms): 29 to 368 s each on 16 vCPUs (AMD EPYC, Intel Xeon).", "rev-vdW-DF2 single point on a slab, with a search for lower electronic states, 3 runs (64 to 68 atoms): 16 to 532 s each on 16 vCPUs (AMD EPYC, Intel Xeon).", "r²SCAN+rVV10 single point on a slab, with a search for lower electronic states, 2 runs (64 to 68 atoms): 130 to 137 s each on 16 vCPUs (AMD EPYC).", "optB88-vdW single point on a slab, with a search for lower electronic states, 2 runs (64 to 68 atoms): 32 to 173 s each on 16 vCPUs (AMD EPYC, Intel Xeon).", "RPBE single point on a slab, with a search for lower electronic states, 2 runs (64 to 68 atoms): 24 to 49 s each on 16 vCPUs (AMD EPYC, Intel Xeon).", "rev-vdW-DF2 force constants of an adsorbate by finite differences in the DFT code (68 atoms): 240 s on 16 vCPUs (AMD EPYC)."]}